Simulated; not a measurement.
{"formula": "Mg2Ga3CrS8", "space_group": "R-3m", "property": "magnetocrystalline anisotropy and orbital moments", "method": {"name": "r²SCAN with spin–orbit coupling, in the projected form, by second variation", "program": "dft", "known_error": "On insulators with first-row d³ or high-spin d⁵ ions in our tests, it missed the measured anisotropy by up to 0.35 meV per magnetic atom. On eight of those in the DFT code, second variation missed by up to 0.13 meV, which was half of that crystal's measured value, and gave the wrong sign for one with a tiny anisotropy. r²SCAN has no unique form for spins that can tilt. On 60 random magnets with small cells, in the DFT code but with older PAW data and coarser k-meshes, the spin–orbit part in its multicollinear form, which we trust less, differed from the projected form's by a median of 21%, and had the other sign for 6. In the projected form, second variation came within 10% of self-consistent runs for 56 of the 58 of those that had both."}, "notes": ["In the calculated order, spins are opposed in half of the Cr–Cr pairs at 7.26 Å and in all at 10.27 Å. The real crystal's pattern can be another.", "The anisotropy is for 0 K, and includes the dipolar energy. We haven't tested the orbital moments against measurements.", "An element's sites are numbered as they come in the structure.", "The remaining notes are on the crystal's structure and ground state.", "r²SCAN can choose the wrong magnetic order, or give one to a crystal that really has none."], "caution": "Some of these results are doubtful; see the notes after them.", "values": {"anisotropy_constant_MJ_per_m3": -0.0026, "anisotropy_energy_meV_per_magnetic_atom": -0.0044, "easy_plane_at_right_angles_to": "c", "direction_is_clear_of_the_known_error": false, "orbital_moments_μB": {"spins along c": {"Cr": -0.017}, "spins along a": {"Cr": -0.016}}}, "structure": {"cell": {"a": 7.255, "c": 17.819}, "sites": [["Mg", "6c", 0, 0, 0.3744], ["Ga", "9d", 0.5, 0, 0.5], ["Cr", "3a", 0, 0, 0], ["S", "6c", 0, 0, 0.2387], ["S", "18h", 0.1506, 0.8494, 0.0856]], "relaxed_in": "r²SCAN", "starting_structure": "a calculated one from the Alexandria database"}, "ground_state": {"method": "r²SCAN", "program": "dft", "energy_above_hull_meV_per_atom": 93, "magnetic_order": "antiferromagnetic"}, "notes_on_the_results": {"notes": ["Spin–orbit coupling is added to the collinear state by second variation. In r²SCAN the spin moments within atomic spheres are Cr ±2.74, S2 ±0.03 μB. Without spin–orbit coupling, and on a rough k-mesh, the gap is about 1.7 eV.", "The spins come out lying in the plane at right angles to c. Along c they cost 0.0044 meV per magnetic atom more, so K = −0.0026 MJ/m³. K is less than semilocal functionals usually miss by in an insulator, so which direction is easier isn't settled.", "In meV per magnetic atom, the energy along a less that along c is made of +0.0040 from spin–orbit coupling in second variation and −0.0083 from the dipolar fields between the atoms (without a sample's shape). Half the change in each element's spin–orbit energy is Mg +0.0001, Ga +0.0022, Cr +0.0020, S −0.0002. That splits what two elements cause together equally between them, and would add up to the first part if second order were exact.", "Orbital moments are means over a site's atoms, projected on orthogonalised (Löwdin) atomic orbitals, in second variation, and positive where parallel to the atom's spin.", "The dipolar part is summed over the spin density of the run without spin–orbit coupling. It leaves out each atom's field on itself, taking an atom to be all the points that lie nearest to it. With touching spheres as the atoms, it would be −0.0101 meV per magnetic atom, in place of −0.0083.", "In its projected form, r²SCAN sees the spin density only along the direction that is being tested, so a tilt of the spins away from that direction has no exchange field.", "The finest k-mesh has 200 points, with a smearing of 0.05 eV. The directions are compared by their free energies at that smearing. The PAW data and the cutoff, of 528 eV, are the defaults of the DFT code.", "The remaining notes are on the crystal's structure and ground state.", "Without a U, the gap in r²SCAN of a compound with moments on an open d shell can be several times too narrow."]}, "run_times": {"this_property": ["r²SCAN single point (28 atoms, 25 k-points, spin-polarised): 16 s on 8 vCPUs (Intel Xeon).", "NumPy and SciPy, dipolar sum over the spin density: 21 s on 8 vCPUs (Intel Xeon).", "r²SCAN single point with force-theorem magnetic anisotropy, continued from the converged state, 2 runs (28 atoms, 25 k-points, spin-polarised): 60 s and 2.2 min (200-point k-mesh for the non-self-consistent bands) on 8 vCPUs (Intel Xeon).", "Together these used 31 vCPU-minutes."]}}